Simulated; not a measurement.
{"formula": "C6H5Cu2N5", "space_group": "P2_1/c", "property": "point defect", "of": {"defect": "S on N's site", "site": ["N", "4e", 0.2876, 0.0591, 0.7822]}, "method": {"name": "DD-RSH-CAM supercell at one k-point, with the atoms held where r²SCAN+rVV10 left them after a search in PBEsol, and corrected for its size", "program": "VASP 6.6.1, with our DFT code for the band gap and the permittivities, and pydefect 0.10.1 for the correction", "known_error": "Seventeen donors' levels were 0.19 eV from measured ones on average, but the six deeper than 0.1 eV were 0.4 off and the worst 1.7."}, "notes": ["Charges from +1 to −1 were calculated, in a supercell of 144 atoms whose images lie 10.1 Å apart. There, at one mean-value k-point, away from Γ, VASP relaxed eleven defect structures with PBEsol, and then, with r²SCAN+rVV10, the best at each charge that the defect held. A relaxation stops, often at its first step in the second functional, once it is predicted to gain under 4 meV more in the first or 8 meV in the second, and that gain is counted. One that runs out of steps may have up to 50 meV left. The size correction (after Kumagai and Oba) uses a static permittivity of 3.9 to 5.3 by axis. Of three sites it is on the one that is lowest at a charge of +1, by 0.27 and 0.51 eV in PBEsol. Its other charges were started only there, and on another site its levels may differ. Of the five sites that N has, only three were calculated.", "Only the nearest neighbours are listed, so longer bonds may be left out.", "The remaining notes are on the crystal's structure and ground state.", "The gap in r²SCAN+rVV10 is typically 20 to 30% too narrow, by our tests."], "caution": "Some of these results are doubtful; see the notes after them.", "values": {"host_band_gap_eV": 4.88, "stable_charges": [1, 0], "further_charges_may_be_stable": true, "transition_levels": [{"charges": "+1/0", "above_valence_band_eV": 2.22, "below_conduction_band_eV": 2.66}]}, "structure": {"cell": {"a": 7.113, "b": 14.735, "c": 7.484, "beta": 92.36}, "sites": [["Cu", "4e", 0.0194, 0.0655, 0.0911], ["Cu", "4e", 0.4738, 0.0586, 0.6077], ["C", "4e", 0.0729, 0.7432, 0.9536], ["C", "4e", 0.1616, 0.0416, 0.8727], ["C", "4e", 0.1812, 0.6637, 0.935], ["C", "4e", 0.3242, 0.6731, 0.3616], ["C", "4e", 0.3388, 0.0466, 0.372], ["C", "4e", 0.4298, 0.7493, 0.8457], ["N", "4e", 0.1051, 0.239, 0.4923], ["N", "4e", 0.1456, 0.6749, 0.4137], ["N", "4e", 0.2089, 0.068, 0.2793], ["N", "4e", 0.2876, 0.0591, 0.7822], ["N", "4e", 0.3568, 0.6671, 0.8827], ["H", "4e", 0.1224, 0.5977, 0.9645], ["H", "4e", 0.1507, 0.1802, 0.4384], ["H", "4e", 0.1654, 0.2025, 0.9527], ["H", "4e", 0.382, 0.607, 0.3317], ["H", "4e", 0.4262, 0.2484, 0.1958]], "relaxed_in": "r²SCAN+rVV10", "starting_structure": "a measured one from the Crystallography Open Database"}, "ground_state": {"method": "r²SCAN+rVV10", "program": "our DFT code", "energy_above_hull_meV_per_atom": 219, "magnetic_order": "none"}, "notes_on_the_results": {"notes": ["VASP then ran DD-RSH-CAM on three of the defect's structures and on the perfect cell, with the atoms held. Those are the states that were stable in r²SCAN or might become so, and the hybrid hasn't tested any other charge. The valence-band top is the perfect cell's highest level, moved by r²SCAN's step from its k-point to the true top, and the gap of 4.9 eV is DD-RSH-CAM's by our DFT code. DD-RSH-CAM's share of exact exchange falls from 100% at short range to 25% at long range, which is the inverse of the crystal's electronic permittivity, and is half way between at 0.4 Å. In our tests DD-RSH-CAM gives Cu₂O its measured gap, but makes those of CuCl, CuBr and CuI 0.5 to 0.8 eV too wide.", "A charge of −1 isn't counted, since its last carriers may belong to the host, and stay near the defect only in so small a cell. But it may be a real state of the defect.", "As the Fermi level rises through the gap, the defect's charge seems to go from +1 to 0, then −1. (+1/0) lies 2.22 eV above the valence-band top and 2.66 eV below the conduction-band bottom. (0/−1) isn't settled, and came out 4.77 eV above the valence-band top and 0.11 eV below the conduction-band bottom.", "Counting from the valence-band top, the study from r²SCAN+rVV10's energies, in HSE06's gap of 3.0 eV, has (+1/0) at 1.42 eV. That puts (+1/0) 1.58 eV below HSE06's conduction-band bottom.", "At a charge of +1, it has 1 C at 1.58 Å, where N had 1 C at 1.17 Å, and lies 0.7 Å off the site. At a charge of 0, with one unpaired electron and 51% of the atoms' spin on one C, it has 1 C at 1.61 Å, where N had 1 C at 1.17 Å, and lies 0.8 Å off the site. At a charge of −1, it has 1 C at 1.62 Å, where N had 1 C at 1.17 Å, and lies 0.8 Å off the site.", "At a charge of +1, DD-RSH-CAM leaves a force of 2.7 eV/Å, net of any in the perfect cell, on an atom, so that state might gain up to some tenths of an eV by relaxing.", "At a charge of −1 the extra electrons spread widely from each of the search's usual starting structures that settled in PBEsol, whose conduction band lies too low. A DX centre isn't ruled out.", "The remaining notes are on the crystal's structure and ground state.", "Its volume ends 7% smaller and its cell's c ends 7% shorter than in the measured structure from which it began."]}, "run_times": {"this_property": ["Our DFT code, r²SCAN DFPT permittivity and Born charges with their ground state (72 atoms, 24 k-points, further k-points of its own for the field's response): 2.4 min on 16 vCPUs (Intel Xeon).", "Our DFT code, RPA@r²SCAN dielectric matrix at one q-point with its ground state (72 atoms, 2 k-points, 3,269 empty bands, 100 eV screening cutoff): 14 min on 16 vCPUs (Intel Xeon).", "Our DFT code, DD-RSH-CAM single point (72 atoms, 12 k-points): 3.1 min on 32 vCPUs (AMD EPYC).", "Our DFT code, DD-RSH-CAM's screened stand-in single point with band energies (72 atoms, 12 k-points, bands at 3 k-points): 4.6 min on 32 vCPUs (AMD EPYC).", "Our DFT code, r²SCAN single point, 2 runs (72 atoms): 12 s (12 k-points) and 21 s (48 k-points) on 16 vCPUs (AMD EPYC).", "Our DFT code, r²SCAN single point with band energies, 4 runs (72 atoms): from 20 s (12 k-points, bands at 29 k-points) to 31 s (12 k-points, bands at 40 k-points) on 16 vCPUs, summing to 1.8 min.", "Our DFT code, HSE06 single point with band energies (72 atoms, 12 k-points, bands at 2 k-points): 4.9 min on 32 vCPUs (Intel Xeon).", "Our DFT code, r²SCAN DFPT Γ-point phonons, permittivity and Born charges with their ground state (72 atoms, 24 k-points, further k-points of its own for the field's response): 14 min on 16 vCPUs (Intel Xeon).", "pydefect, finite-size charge corrections, 13 runs: 2 to 4 s each on 4 vCPUs, summing to 33 s.", "Its runs, timed or not, include those on the perfect crystal, and the semilocal search for the defect's structures."]}}